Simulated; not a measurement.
{"formula": "CoS2", "space_group": "Pbca", "property": "the elastic constants, and the bulk, shear and Young's moduli, in HSE06", "method": {"name": "small strains in HSE06, starting from the crystal as relaxed in HSE06", "program": "dft", "run_in": "HSE06", "as_run": ["There are no reliable elastic constants in HSE06. A cell loses over half of its gap, as it does where the electrons end in another state."], "in_general": "The crystal is relaxed in HSE06, with D3 dispersion if its ground state is in HSE06+D3 or has layers, chains or molecules, and strained slightly along each independent direction, in its magnetic order. Each cell's atoms are relaxed on a coarse k-mesh, and r²SCAN's change of stress on a fine one corrects for that, except in magnetic, correlated or nearly gapless insulators. The moduli are Hill's means at 0 K. The DFT code relaxes the crystal and each strained cell's atoms, and gives the stresses. Our own scripts combine them and fit the constants."}, "caution": "Some of these results are doubtful; see the notes after them.", "structure": {"cell": {"a": 5.413, "b": 5.423, "c": 6.05}, "sites": [["Co", "4a", 0, 0, 0], ["S", "8c", 0.1119, 0.1134, 0.4047]], "relaxed_in": "HSE06", "starting_structure": "a measured one from the Crystallography Open Database"}, "values": {"bulk_modulus_in_HSE06_in_GPa": null, "shear_modulus_in_HSE06_in_GPa": null, "Young's_modulus_in_HSE06_in_GPa": null}, "notes_on_the_results": {"notes": ["There are no reliable elastic constants in HSE06. A cell loses over half of its gap, as it does where the electrons end in another state.", "A linear fit to the stresses all the same gives, in GPa, C₁₁ = 273, C₁₂ = 35.5, C₁₃ = 37.9, C₂₂ = 291, C₂₃ = 21.8, C₃₃ = 97.7, C₄₄ = 61.2, C₅₅ = 65.2, C₆₆ = 96.0 (atoms relaxed under strains of about 1%, x along a and y in the plane of a and b). Hill's mean of those gives a bulk modulus of 84.5 GPa and a shear modulus of 76.9 GPa. These numbers may be far off, and don't count as results."]}, "run_times": {"this_calculation": ["HSE06 relaxation in a fixed cell for the elastic constants, 7 runs (12 atoms, 64 k-points, spin-polarised): from 4.0 min (3 steps) to 25 min (5 steps) on 16 vCPUs, summing to 91 min."]}}